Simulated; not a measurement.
{"formula": "Pd14AgAu", "space_group": "Amm2", "property": "relaxed structure and formation energy", "method": {"name": "r²SCAN", "program": "dft", "known_error": "On alloys and other crystals with few anions or none in our tests, it missed measured formation enthalpies by 0.05 eV per atom and volumes by 1.5% on average. Its competing phases and elements may have used any of our builds. Put on one zero, their energies agreed within 0.13 meV per atom in nine of ten, but about one magnetic run in fifty ended in another state."}, "notes": ["A learned potential took the relaxation's first steps, and DFT finished it. No distortion of lower symmetry was looked for, except any that an order of spins or orbitals brings, so the crystal may be unstable against one.", "The values with spin–orbit coupling rest on a further run, with no atom moved and the spins started along c. All the others leave it out.", "The hull is built from a list of measured and predicted phases of these elements, in the same method. Most of those were relaxed by a learned potential and then loosely by DFT, which in a few left the potential's cell as it was.", "In our tests the cohesive energies of 22 transition metals missed by 0.4 eV per atom on average, and a compound carries its elements' errors in proportion.", "The states at the Fermi level are averaged over about 0.1 eV.", "A label such as Pd1 counts that element's sites, in the structure's order.", "The formation energy is relative to fcc Pd (ferromagnetic in r²SCAN, unlike the real metal; the moments lower that metal by about 10 meV per Pd atom), fcc Ag and fcc Au.", "Our list of phases has no other structure of this formula, so none was compared."], "caution": "Some of these results are doubtful; see the notes after them.", "values": {"formation_energy_eV_per_atom": -0.003, "energy_above_hull_meV_per_atom": 23, "cohesive_energy_eV_per_atom": 3.98, "band_gap_eV": 0.0, "states_at_fermi_level_per_eV_per_atom": 1.13, "unenhanced_sommerfeld_coefficient_mJ_per_K2_per_mol_of_atoms": 2.67, "density_g_per_cm3": 12.2, "volume_Å3_per_atom": 15.27, "magnetic_order": "ferromagnetic", "kind_of_order_is_decided_in_this_method": true, "net_moment_μB_per_formula_unit": 4.95, "formation_energy_with_spin_orbit_eV_per_atom": -0.005, "band_gap_with_spin_orbit_eV": 0.0, "states_at_fermi_level_with_spin_orbit_per_eV_per_atom": 1.22, "dimensions_of_bonding": 3, "is_polar": true, "nearest_neighbours_Å": {"Ag–Au": 2.77, "Pd–Pd": 2.77}, "neighbours": {"Pd1, Pd2 and Pd5": "12 Pd at 2.77 to 2.79 Å [anticuboctahedron]", "Pd3": "11 Pd at 2.77 to 2.81 Å and 1 Ag at 2.81 Å [cuboctahedron]", "Pd4": "11 Pd at 2.77 to 2.81 Å and 1 Au at 2.80 Å [cuboctahedron]", "Pd6": "8 Pd (2 at 2.77 and 6 at 2.81 Å), 2 Au at 2.77 and 2.78 Å and 2 Ag at 2.77 and 2.78 Å [anticuboctahedron]", "Pd7": "10 Pd (7 at 2.77, 2 at 2.79 and 1 at 2.81 Å), 1 Ag at 2.82 Å and 1 Au at 2.82 Å [cuboctahedron]", "Ag": "2 Au at 2.77 Å and 10 Pd at 2.77 to 2.82 Å [anticuboctahedron]", "Au": "2 Ag at 2.77 Å and 10 Pd at 2.77 to 2.82 Å [anticuboctahedron]"}, "lowest_mixture_of_other_formulas": [{"formula": "Pd", "share_of_atoms": 0.75}, {"formula": "Pd2AgAu", "space_group": "Imma", "share_of_atoms": 0.25, "formation_energy_eV_per_atom": -0.104, "structure_is_by_analogy": true}], "energy_above_that_mixture_meV_per_atom": 23}, "structure": {"cell": {"a": 9.162, "b": 5.543, "c": 9.623}, "sites": [["Pd", "2a", 0, 0, 0], ["Pd", "2a", 0, 0, 0.5], ["Pd", "4c", 0.2482, 0, 0.1653], ["Pd", "4c", 0.2488, 0, 0.6652], ["Pd", "4d", 0, 0.2499, 0.2498], ["Pd", "4e", 0.5, 0.2498, 0.0811], ["Pd", "8f", 0.2469, 0.2498, 0.4164], ["Ag", "2b", 0.5, 0, 0.3313], ["Au", "2b", 0.5, 0, 0.8314]], "relaxed_in": "r²SCAN", "before_relaxation": {"source": "a calculated one from the Alexandria database", "space_group": "Amm2", "cell": {"a": 9.271, "b": 5.585, "c": 9.717}, "sites": [["Pd", "2a", 0, 0, 0], ["Pd", "2a", 0, 0, 0.5], ["Pd", "4c", 0.2481, 0, 0.1647], ["Pd", "4c", 0.2487, 0, 0.6647], ["Pd", "4d", 0, 0.2499, 0.2499], ["Pd", "4e", 0.5, 0.2498, 0.08], ["Pd", "8f", 0.247, 0.25, 0.416], ["Ag", "2b", 0.5, 0, 0.3303], ["Au", "2b", 0.5, 0, 0.8303]]}}, "notes_on_the_results": {"notes": ["DFT often gives a metal weak moments that the real one lacks, so this one's may not be real."]}, "run_times": {"relaxation_and_ground_state": ["The learned potential PET-MAD, first guess at the structure, which DFT may not use (16 atoms): 11 s on 4 vCPUs (AMD EPYC).", "r²SCAN single point, 2 runs (16 atoms): 21 s (48 k-points, spin-polarised) and 35 s (180 k-points, light settings) on 4 vCPUs.", "r²SCAN single point, 30 runs (spin-polarised): from 11 s (16 atoms, 180 k-points, light settings) to 6.0 min (32 atoms, 480 k-points) on 16 vCPUs, summing to 25 min.", "r²SCAN relaxation, 2 runs (spin-polarised, 4 steps): 56 s (16 atoms, 180 k-points) and 9.6 min (32 atoms, 480 k-points) on 16 vCPUs (Intel Xeon).", "r²SCAN single point, 23 runs (spin-polarised, light settings): from 71 s to 10 min (both of those: 16 atoms, 180 k-points) on 16 vCPUs, summing to 96 min.", "r²SCAN single point with band energies (16 atoms, 960 k-points, bands at 154 k-points, spin-polarised): 3.6 min on 16 vCPUs (Intel Xeon).", "r²SCAN single point with density of states (16 atoms, 108 k-points, 864-point k-mesh for the density of states, spin-polarised): 30 s on 16 vCPUs (AMD EPYC).", "r²SCAN+SOC single point with density of states (16 atoms, 108 k-points, 864-point k-mesh for the density of states): 1.7 min on 16 vCPUs (AMD EPYC).", "Together these used 37 vCPU-hours."]}}